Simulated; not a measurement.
{"step": "Rh(hfac)(CO)2* + H* → Rh(CO)2* + Hhfac*", "covered_by": "H*, 12 in the cell, or 7.6 a nm²", "abbreviations": {"Hhfac": "hexafluoroacetylacetone (enol), C5H2O2F6", "hfac": "hexafluoroacetylacetonate, C5HO2F6"}, "face": "Rh(111)", "about": "Part of a network of reactions for the thermal atomic layer deposition of Rh on itself. The slab was cut from the crystal at rev-vdW-DF2's lattice (a = 3.811 Å), and is 6.6 Å thick, with its lowest 50% of atoms held. In rev-vdW-DF2's tests of this slab with Cl, CO and an adatom, a finer k-mesh than the energies' moved an energy of adsorption by up to 0.01 eV (0.6%), a wider cell (where the site was the same) by 0.04 eV (2.1%), and more held layers by 0.06 eV (3.0%), where the percentages are of those energies' mean size. The clean slab has no moment in rev-vdW-DF2, but r²SCAN+rVV10 has a magnetic state that is 3 meV an atom lower, which isn't used.", "method": "Plane-wave PAW DFT in our DFT code. rev-vdW-DF2 made the structures and vibrations, from starts that learned potentials proposed, and r²SCAN+rVV10, optB88-vdW and RPBE are single points on those structures. optB88-vdW is close kin to rev-vdW-DF2, so their agreement shows little. RPBE has no dispersion, so it binds large fragments too weakly, to the slab and to each other. A star marks what is adsorbed. Energies are electronic, with no zero-point energy unless they say so. PET-MAD ran with D3 dispersion. The slab is Rh100, with its lowest 50 atoms held, in a cell of 1.57 nm² by 25 Å, with a dipole correction. Its k-mesh is 2×2 shifted for structures and 3×3 for energies, which are extrapolated from a Gaussian smearing of 0.2 eV. Each energy had a search for lower electronic states. rev-vdW-DF2's also tested for a magnet, and the other methods have spin only where it found one. In a bond or a structure the slab's atoms are marked (s) and the layer's (l), and z is from the slab's highest atom under the layer alone. Atoms count as bonded within 1.22 times the sum of their covalent radii plus 0.1 Å, and hollows of different stacking aren't told apart. Wavenumbers are with the slab held still, so by the reduced mass the stretch of a bond to one of its atoms is too low, by up to about half where that atom is much the lighter. The layer is held still too, so the stretch of a heavy atom's bond to one of its light atoms can be several times too low. The layer's copies are spectators, and whatever the equation names is added to them. Every structure has that same count, which stay whole on the slab but are arranged anew, and its energy is taken against the layer alone, as its own search arranged it, which needn't be the lowest way. What is added can squeeze the spectators into the rest of a small cell, which can cost more than on a wide face at this coverage. Only a metal atom that is added, bare or in a complex, may bond to spectators, and not if one of its ligands is their like. Any other bond to one counts as another species, and so as another step. Whether such a layer would form, or last at a process's temperature, isn't tested here. Each reactant and product is at its lowest found, in a cell of its own with the whole layer. But Rh(hfac)(CO)2* was sought by landing the free molecule, so a lower form may lie behind a barrier. A path may pass through such a form, and the values still count from the given one.", "the_layer_alone_in_rev-vdW-DF2": {"copies_by_their_bonds": {"H to 3 Rh": 12}}, "search": "The learned potential PET-MAD began 64 scans, tried tops in 96 further arrangements of the spectators, and refined the lowest. DFT tried 3 of its lowest paths, and a lower one may exist. Moves between sites, of the spectators too, are taken to be faster than the step.", "known_errors": ["Against 15 barriers of small molecules on Ru, Rh, Ir and NiAl, derived from measurements (three are those of functionals that match molecular beams, one of them RPBE), the mean absolute error was 0.41 eV (46% of the mean size) in rev-vdW-DF2, 0.50 (55%) in r²SCAN+rVV10, 0.35 (39%) in optB88-vdW and 0.16 (18%) in RPBE. On average rev-vdW-DF2 put the 7 from the gas 0.56 eV (77%) too low, the 5 splittings on the surface 0.29 eV (31%) too low and the 3 recombinations 0.28 eV (22%) too high. In rev-vdW-DF2, 29 differences between them of over 0.2 eV (0.87 on average) were 58% off, and 86% had the right sign. So rev-vdW-DF2 missed our pass mark (0.2 eV and 25%, with differences under 50% off and 85% right in sign). RPBE met it. Trends between faces are barely tested. No measured case had a halogen, a precursor or a large ligand, or was on Mo or a silicide.", "In all 26 whole reactions that were checked against tabulated enthalpies (of metal halides, carbonyls and RuO₄), all four methods put the way from the gaseous precursor to the film too far uphill, by a mean 1.6 to 1.9 eV a molecule (47% to 57% of the mean size). Their spread doesn't show this error, and how it's shared among the steps is unknown.", "That check is of clean faces. Among spectators only two values were checked, water's binding among O on Ru and CO's barrier to burning among O on Rh (with 0.44 of a layer, against the measured 0.5), and the mean absolute error was 0.18 eV (20% of the mean size) in rev-vdW-DF2, 0.33 (37%) in r²SCAN+rVV10, 0.18 (21%) in optB88-vdW and 0.27 (30%) in RPBE. These are too few for a pass.", "A lower arrangement may exist. A fragment that is no step's reactant has seldom had such a start.", "Of 161 random states and tops on covered faces, a search twice as long from another seed found one lower by over 0.1 eV for 29 (18%), by 1.12 eV at most, and only a higher one for 25. It found one for 1 of the 2 that had none.", "In 14 random cases with no spin in the narrower cells, VASP's r²SCAN+rVV10 gave the saddles' heights over their two ends within 0.008 eV of this program's on average (1.0% of their mean size), and 0.04 eV at worst."], "outcome": "The top is a saddle that was converged on DFT's forces, with a negative curvature along its mode. DFT relaxations from its two sides gave the structures before and after it. Those could stop at 0.05 eV/Å, so either may be a shelf and no true minimum. It's the highest point of a path of several stages, not all of which DFT followed.", "top_above_the_reactants_eV": {"covered": {"rev-vdW-DF2": 1.09, "r²SCAN+rVV10": 1.21, "optB88-vdW": 1.03, "RPBE": 0.77, "range": "0.44 eV, 43% of their mean size (0.18 eV without RPBE)"}, "clean": {"rev-vdW-DF2": 1.27, "r²SCAN+rVV10": 1.45, "optB88-vdW": 1.23, "RPBE": 0.87}}, "rates": {"about": "By transition-state theory, at kT/h over the highest in free energy of the top and the two sides, with no tunnelling, diffusion or count of equivalent paths. Where two fragments meet, a constant is per site, and is to be multiplied by both coverages. The adsorbate's atoms vibrate harmonically on a rigid slab, with imaginary modes and those under 50 cm⁻¹ raised to that, which understates the entropy of what is loosely bound. They leave out the layer's own vibrations and the entropy of its arrangements. The products apart have no energy here, so no rise to them is counted.", "°C": [200, 300, 400], "forward": {"rev-vdW-DF2_zero_point_change_to_the_top_eV": 0.11, "rev-vdW-DF2_prefactor_over_the_top_at_300_°C_per_s": "5.4e+13", "log10_rate_constant_per_s": {"rev-vdW-DF2": [1.0, 3.2, 4.8], "r²SCAN+rVV10": [-0.3, 2.2, 3.9], "optB88-vdW": [1.5, 3.7, 5.2], "RPBE": [4.4, 6.1, 7.2], "range": [4.7, 3.9, 3.3], "range_without_RPBE": [1.8, 1.5, 1.3]}}}, "in_rev-vdW-DF2": {"apart": {"Rh(hfac)(CO)2*": "Rh to 3 Rh; C to 1 Rh (×5); O to 1 Rh", "H*": "H to 3 Rh"}, "along_the_path": {"before": {"eV_against_the_top_on_the_structures_mesh": -0.47, "parting_Rh1–O6_Å": 2.25, "forming_O11–H20_Å": 0.99, "bonded": "Rh to 3 Rh; C to 1 Rh (×4); O to 1 Rh"}, "top": {"eV_against_the_top_on_the_structures_mesh": 0.0, "parting_Rh1–O6_Å": 3.24, "forming_O11–H20_Å": 0.99, "bonded": "Rh to 3 Rh; C to 1 Rh (×4); O to 1 Rh"}, "after": {"eV_against_the_top_on_the_structures_mesh": -0.14, "parting_Rh1–O6_Å": 4.04, "forming_O11–H20_Å": 0.99, "bonded": "Rh to 3 Rh; C to 1 Rh (×4); O to 1 Rh (×2)"}}, "at_the_top": {"bonds_to_the_slab_Å": {"Rh1–Rh(s)": [2.49, 2.71, 3.06], "C4–Rh(s)": [1.99], "O6–Rh(s)": [2.09], "C7–Rh(s)": [2.2], "C8–Rh(s)": [2.16], "C10–Rh(s)": [2.11]}, "own_bonds_Å": {"Rh1–C2": 1.87, "C2–O3": 1.15, "Rh1–C4": 1.98, "C4–O5": 1.19, "O6–C7": 1.33, "C7–C8": 1.45, "C8–C10": 1.47, "C10–O11": 1.43, "C10–C12": 1.54, "C12–F13": 1.36, "C12–F14": 1.36, "C12–F15": 1.35, "C7–C16": 1.54, "C16–F17": 1.36, "C16–F18": 1.35, "C16–F19": 1.35}, "bader_charge_e": -0.78, "bader_charges_e": {"Rh1": 0.34, "C2": 0.96, "O3": -1.09, "C4": 0.79, "O5": -1.08, "O6": -1.0, "C7": 0.63, "C8": -0.08, "C10": 0.4, "O11": -1.02, "C12": 1.75, "F13": -0.64, "F14": -0.61, "F15": -0.64, "C16": 1.74, "F17": -0.64, "F18": -0.64, "F19": -0.61}, "work_function_eV": {"the_layer_alone": 5.48, "with_it": 5.7}, "wavenumbers_cm-1": "43i 34 40 49 50 57 59 60 62 83 89 100 144 157 179 204 206 223 244 272 294 304 327 341 358 364 407 411 429 440 441 471 484 509 525 545 553 604 638 681 723 776 782 896 937 981 1059 1072 1092 1104 1130 1162 1197 1265 1275 1408 1766 1988 3060 3362", "to_the_nearest_spectators_Å": ["F13–H(l) 2.70", "H9–H(l) 2.71", "F15–H(l) 2.72"], "structure_Å": "Rh1 0.00 0.00 2.15; C2 -0.45 -1.45 3.24; O3 -0.85 -2.35 3.83; C4 -1.42 1.36 1.95; O5 -2.13 1.84 2.77; O6 3.23 -0.10 1.99; C7 4.27 0.72 2.15; C8 4.26 2.17 2.12; H9 5.16 2.63 2.53; C10 3.10 3.08 2.09; O11 1.88 2.35 2.28; C12 3.19 4.15 3.19; F13 2.11 4.97 3.17; F14 3.22 3.58 4.42; F15 4.30 4.92 3.07; C16 5.37 0.11 3.03; F17 5.73 -1.14 2.63; F18 6.50 0.85 3.09; F19 4.89 -0.01 4.29; H20 1.14 2.99 2.18; Rh(s) -2.06 -0.82 0.04; Rh(s) 0.58 -0.88 -0.11; Rh(s) -0.80 1.53 0.07; Rh(s) 3.27 -0.81 0.03; Rh(s) 4.66 1.47 0.11; Rh(s) 3.24 3.78 0.10; H(l) 0.58 5.34 0.97; H(l) 7.33 3.02 0.95; H(l) 5.95 5.37 0.97"}}, "notes": ["Some of the clean face's values are from a cell of another width."], "doubts": ["Some of these results are doubtful; see the notes after them."], "notes_on_the_results": {"doubts": ["The new bond has already formed in the minimum before this top. DFT didn't follow the way there, so the barrier may be too low.", "On the clean face, the new bond has already formed in the minimum before the top. DFT didn't follow the way there, so the barrier may be too low."]}, "run_times": ["a search for a fragment's layers with the learned potential PET-MAD (137 atoms): 1,607 s on 16 vCPUs (AMD EPYC).", "anneals by molecular dynamics, and relaxations with a learned potential, and not DFT (112 atoms): 58 s on one shared H100.", "relaxations with a learned potential, and not DFT (112 atoms): 1 s on one shared H100.", "rev-vdW-DF2 relaxation of a slab in our DFT code, 4 runs (112 atoms): 64 to 84 s each on 16 vCPUs (AMD EPYC).", "rev-vdW-DF2 single point on a slab in our DFT code, with a search for lower electronic states, 4 runs (112 to 132 atoms): 107 to 973 s each on 16 vCPUs (AMD EPYC, Intel Xeon).", "a search for a fragment's poses with the learned potential PET-MAD (119 atoms): 3,265 s on 16 vCPUs (Intel Xeon).", "a search for a step's saddles with the learned potential PET-MAD, 2 runs (120 to 132 atoms): 3,218 to 8,714 s each on 16 vCPUs (AMD EPYC, Intel Xeon).", "a search for a fragment's poses among spectators with the learned potential PET-MAD (131 atoms): 2,152 s on 16 vCPUs (Intel Xeon).", "rev-vdW-DF2 search for a saddle and its ends in our DFT code, with the learned potential PET-MAD choosing the steps (132 atoms): 2,253 s on 16 vCPUs (AMD EPYC).", "r²SCAN+rVV10 single point on a slab in our DFT code, with a search for lower electronic states, 2 runs (112 to 132 atoms): 279 to 517 s each on 16 vCPUs (AMD EPYC).", "optB88-vdW single point on a slab in our DFT code, with a search for lower electronic states, 2 runs (112 to 132 atoms): 93 to 147 s each on 16 vCPUs (AMD EPYC).", "RPBE single point on a slab in our DFT code, with a search for lower electronic states, 2 runs (112 to 132 atoms): 67 to 137 s each on 16 vCPUs (AMD EPYC).", "rev-vdW-DF2 force constants of an adsorbate by finite differences in our DFT code, 4 runs (132 atoms): 1,697 to 4,248 s each on 16 vCPUs (Intel Xeon)."]}